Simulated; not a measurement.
{"material": "I4/mcm Zr₂Ni(101) on P6/mmm YCu₅(10-10)", "family": "joints between two conductors", "design": {"substrate": "YCu5", "film": "Zr2Ni", "fit": 1}, "method": "One abrupt interface between two stoichiometric slabs in vacuum, at 0 K, with the film strained to the substrate. Indices are on the axes of each space group's standard setting. Each crystal was relaxed beforehand in r²SCAN+rVV10 in VASP. The learned potential PET-MAD ranked its faces and endings, and with D3 chose the arrangement, and but for magnetic metals and some other magnets set the film's thinning and inner displacements and each slab's far face, which DFT holds as they are. r²SCAN+rVV10 in our DFT code (PAW, 480 eV, dipole correction) relaxed up to 6 Å on each side of the interface, and the same atoms of each slab alone, for up to three pairs of endings. The values are those of the pair with the highest work of separation less the cost of its two cuts, which is the potential's less what the bare slabs gain in DFT.", "check_against_measurements": {"summary": "The works were compared with published values for 30 pairs. The 6 pairs of solid elements, whose values rest on estimated surface energies, were 0.27 J/m² off (root mean square), but the 24 of a metal on a carbide, nitride or boride, mostly measured as liquid drops and then raised by 28% (the median by which the solid metals' calculated surface energies exceed their liquids' measured surface tensions), were 1.3 J/m² too high on average, and their differences hardly beat predicting none (1.15 against 1.26 J/m²). The work functions of 41 faces, nearly all of elements, were 0.31 eV off, and 0.11 eV too low on average. Works between other compounds, and the distance, are unchecked. About a fifth of the library was added after this comparison: most of its magnets, ordered alloys and semimetals, every crystal of over 24 atoms, and those with Pr, Nd or a noble gas.", "properties": {"work of separation": {"bar": "missed, with an error in a change of 1.18 J/m², against a bar of 0.45 and 1.44 for predicting no change", "least_change_taken_as_resolved": "1.45 J/m²"}, "contact potential": {"bar": "missed, with an error in a change of 0.41 eV, against a bar of 0.30 and 0.82 for predicting no change", "least_change_taken_as_resolved": "0.45 eV"}}}, "warnings": ["Nothing tests how far the two crystals would react in time, or whether this interface could be grown. Other faces, endings or oxygen contents can give very different values."], "substrate": {"formula": "YCu5", "space_group": "P6/mmm", "lattice_lengths_A": [4.995, 4.995, 4.01], "face": "(10-10)", "cells_in_the_ending": 1, "outer_planes_before_relaxing": "Cu, Cu₂ at 0.7 Å, Cu at 1.4 Å, YCu at 2.9 Å", "on_the_relaxed_bare_face": "each element's outermost atom lies at a depth of 0.0 Å for Cu and 2.7 Å for Y", "bare_work_function_eV": 4.37}, "film": {"formula": "Zr2Ni", "space_group": "I4/mcm", "lattice_lengths_A": [6.451, 6.451, 5.235], "face": "(101)", "cells_in_the_ending": 1, "outer_planes_before_relaxing": "Zr, Ni at 0.3 Å, Zr at 0.7 Å, Zr at 2.0 Å", "on_the_relaxed_bare_face": "each element's outermost atom lies at a depth of 0.0 Å for Zr and 0.4 Å for Ni", "note": "The lattice lengths are the unstrained crystal's, and the bare levels the strained film's.", "bare_work_function_eV": 3.63}, "fit": "3 cells of Zr₂Ni(101) on 4 of YCu₅(10-10), with [010] along [1-213], in 80.1 Å² and 126 atoms; the film is strained by +1.7% and −2.0% in the plane and +0.4% along its normal", "values": {"work_of_separation_J_per_m2": 3.38, "shortest_distance_across_A": 2.46, "contact_potential_eV": -0.75}, "standard_errors": {}, "definitions": {"work_of_separation_J_per_m2": "The energy to part the interface into two relaxed slabs, with the film still strained.", "shortest_distance_across_A": "The shortest distance between an atom of the substrate and one of the film.", "contact_potential_eV": "The film's work function less the substrate's, on the bare faces that join."}, "search": ["the learned potential PET-MAD, with D3's dispersion, relaxed 32 placings of 2 pairs of endings, and has a work of separation of 3.74 J/m² for this one", "YCu₅ ends, before relaxing and in one cell of its face, in Cu, Cu₂ at 0.7 Å, Cu at 1.4 Å, YCu at 2.9 Å", "Zr₂Ni ends, before relaxing and in one cell of its face, in Zr, Ni at 0.3 Å, Zr at 0.7 Å, Zr at 2.0 Å"], "other_endings": ["in the same DFT with YCu₅ ending in YCu, Cu at 1.4 Å, Cu₂ at 2.2 Å, Cu at 2.9 Å, which ranks 0.62 J/m² behind: contact potential +0.21 eV and work of separation 2.77 J/m², with a bare work function of 3.41 eV for YCu₅ and Ni–Cu nearest across (its joined cell's furthest atom, of Cu, moved 0.40 Å)"], "bonding": "shortest distance across 2.46 Å (Ni–Cu, the film's atom first); contacts within 1.17 times their covalent radii and 0.7 Å of both atoms' shortest: Ni–Cu 13.7 per nm² at 2.46–2.99 Å, Zr–Cu 38.7 per nm² at 2.47–3.22 Å", "structure": {"cell_A": [[4.01, 4.995, 0.0], [-8.02, 9.99, 0.0], [0.0, 0.0, 38.4]], "symbols": "Y Cu Cu Cu Cu Cu Y Cu Cu Cu Cu Cu Y Cu Cu Cu Cu Cu Y Cu Cu Cu Cu Cu Y Cu Cu Cu Cu Cu Y Cu Cu Cu Cu Cu Y Cu Cu Cu Cu Cu Y Cu Cu Cu Cu Cu Y Cu Cu Cu Cu Cu Y Cu Cu Cu Cu Cu Y Cu Cu Cu Cu Cu Y Cu Cu Cu Cu Cu Zr Ni Zr Zr Ni Zr Zr Ni Zr Zr Ni Zr Zr Ni Zr Zr Ni Zr Zr Ni Zr Zr Ni Zr Zr Ni Zr Zr Ni Zr Zr Ni Zr Zr Ni Zr Zr Ni Zr Zr Ni Zr Zr Ni Zr Zr Ni Zr Zr Ni Zr Zr Ni Zr", "substrate_atoms": 72, "positions_from_the_learned_potential_A": [[-4.01, 7.49, 7.56], [-2.01, 4.99, 7.55], [-0.0, 9.99, 8.93], [-2.01, 6.25, 9.63], [-2.01, 8.73, 9.63], [-4.01, 7.49, 10.36], [-4.01, 5.0, 11.79], [-2.01, 7.49, 11.79], [-4.01, 7.49, 13.2], [-2.01, 8.74, 13.93], [-2.01, 6.24, 13.93], [-4.01, 10.01, 14.59], [-3.94, 7.51, 15.98], [-2.03, 4.98, 16.13], [-0.09, 9.96, 17.81], [-2.12, 6.23, 18.26], [-2.13, 8.57, 17.98], [-4.22, 7.54, 18.75], [-4.01, 12.49, 7.56], [-2.01, 9.99, 7.55], [-4.01, 9.99, 8.93], [-2.01, 11.24, 9.63], [-6.02, 8.73, 9.63], [-4.01, 12.49, 10.36], [-4.01, 9.99, 11.79], [-2.01, 12.49, 11.79], [-4.01, 12.49, 13.2], [-6.02, 8.74, 13.93], [-2.01, 11.24, 13.93], [-0.0, 0.05, 14.67], [-4.14, 12.5, 16.02], [-2.0, 9.87, 15.99], [-3.98, 10.07, 17.75], [-1.99, 11.47, 17.62], [-6.03, 8.87, 18.13], [-3.76, 12.45, 18.79], [-0.0, 2.5, 7.56], [-6.02, 9.99, 7.55], [4.01, 4.99, 8.93], [-6.02, 11.24, 9.63], [2.0, 3.74, 9.63], [-0.0, 2.5, 10.36], [0.0, 0.0, 11.79], [2.0, 2.5, 11.79], [0.0, 2.5, 13.2], [2.01, 3.75, 13.93], [-6.02, 11.24, 13.93], [-0.01, 5.01, 14.67], [-0.05, 2.57, 16.23], [-5.96, 10.05, 16.04], [0.02, 0.05, 17.34], [-6.0, 11.34, 18.2], [2.18, 3.78, 18.29], [0.19, 2.76, 19.28], [-0.0, 7.49, 7.56], [2.0, 4.99, 7.55], [-0.0, 4.99, 8.93], [2.0, 6.25, 9.63], [-2.01, 3.74, 9.63], [-0.0, 7.49, 10.36], [0.0, 5.0, 11.79], [2.0, 7.49, 11.79], [0.0, 7.49, 13.2], [-2.01, 3.75, 13.93], [2.01, 6.24, 13.93], [0.02, 9.96, 14.63], [0.01, 7.5, 16.23], [1.96, 5.04, 16.09], [0.02, 4.99, 17.62], [2.04, 6.24, 18.36], [-2.04, 3.72, 18.33], [-0.27, 7.77, 19.24], [-2.1, 8.86, 30.85], [1.97, 4.52, 30.54], [0.65, 6.89, 30.24], [-1.93, 6.21, 28.96], [-3.27, 8.51, 28.62], [0.69, 4.24, 28.29], [0.66, 6.88, 26.91], [-2.02, 7.56, 26.55], [-2.05, 4.9, 26.19], [0.65, 4.23, 24.93], [-0.71, 6.62, 24.55], [-3.37, 7.31, 24.17], [-2.04, 4.95, 22.86], [0.54, 5.64, 22.57], [-0.68, 8.08, 22.16], [-3.16, 7.27, 20.92], [1.8, 4.6, 20.57], [-0.59, 5.28, 20.22], [-3.44, 13.86, 30.85], [-3.38, 4.52, 30.54], [-4.7, 6.89, 30.24], [-3.26, 11.21, 28.96], [-4.61, 13.5, 28.62], [-0.64, 9.24, 28.29], [-4.69, 6.88, 26.91], [-3.35, 12.56, 26.55], [-3.39, 9.89, 26.19], [-0.7, 9.3, 24.88], [-2.07, 11.6, 24.43], [-4.76, 12.2, 24.15], [-3.44, 9.93, 22.69], [-0.76, 10.72, 22.4], [-6.2, 7.91, 21.92], [-5.09, 12.09, 20.84], [-3.33, 4.79, 20.32], [-1.99, 10.31, 20.0], [-0.77, 3.87, 30.85], [-4.72, 9.52, 30.54], [-6.03, 11.89, 30.24], [-0.59, 1.22, 28.96], [-1.94, 3.51, 28.62], [-5.99, 9.24, 28.29], [-6.03, 11.87, 26.91], [-0.68, 2.57, 26.55], [3.29, 4.9, 26.19], [-6.02, 9.2, 24.84], [0.6, 1.52, 24.53], [1.92, 7.29, 24.19], [3.16, 4.85, 22.81], [-6.24, 10.48, 22.44], [0.44, 2.88, 22.24], [1.92, 7.33, 20.83], [-4.84, 9.53, 20.27], [-7.69, 10.09, 20.01]], "relaxed_positions_A": [[-4.01, 7.49, 7.56], [-2.01, 4.99, 7.55], [-0.0, 9.99, 8.93], [-2.01, 6.25, 9.63], [-2.01, 8.73, 9.63], [-4.01, 7.49, 10.36], [-4.01, 5.0, 11.79], [-2.01, 7.49, 11.79], [-4.01, 7.49, 13.2], [-2.01, 8.74, 13.93], [-2.01, 6.24, 13.93], [-4.01, 10.01, 14.6], [-3.96, 7.51, 15.98], [-2.05, 4.96, 16.13], [-0.09, 9.97, 17.81], [-2.12, 6.21, 18.27], [-2.14, 8.57, 18.01], [-4.25, 7.52, 18.76], [-4.01, 12.49, 7.56], [-2.01, 9.99, 7.55], [-4.01, 9.99, 8.93], [-2.01, 11.24, 9.63], [-6.02, 8.73, 9.63], [-4.01, 12.49, 10.36], [-4.01, 9.99, 11.79], [-2.01, 12.49, 11.79], [-4.01, 12.49, 13.2], [-6.02, 8.74, 13.93], [-2.01, 11.24, 13.93], [-0.0, 0.05, 14.68], [-4.13, 12.53, 16.04], [-2.0, 9.86, 16.0], [-3.98, 10.07, 17.78], [-2.0, 11.46, 17.61], [-6.03, 8.88, 18.14], [-3.7, 12.46, 18.86], [-0.0, 2.5, 7.56], [-6.02, 9.99, 7.55], [4.01, 4.99, 8.93], [-6.02, 11.24, 9.63], [2.0, 3.74, 9.63], [-0.0, 2.5, 10.36], [0.0, 0.0, 11.79], [2.0, 2.5, 11.79], [0.0, 2.5, 13.2], [2.01, 3.75, 13.93], [-6.02, 11.24, 13.93], [-0.01, 5.02, 14.69], [-0.05, 2.56, 16.2], [-5.95, 10.06, 16.06], [0.02, 0.08, 17.4], [-5.97, 11.34, 18.23], [2.19, 3.78, 18.34], [0.2, 2.74, 19.28], [-0.0, 7.49, 7.56], [2.0, 4.99, 7.55], [-0.0, 4.99, 8.93], [2.0, 6.25, 9.63], [-2.01, 3.74, 9.63], [-0.0, 7.49, 10.36], [0.0, 5.0, 11.79], [2.0, 7.49, 11.79], [0.0, 7.49, 13.2], [-2.01, 3.75, 13.93], [2.01, 6.24, 13.93], [0.01, 9.96, 14.63], [0.0, 7.5, 16.22], [1.97, 5.03, 16.12], [0.0, 4.97, 17.58], [2.0, 6.22, 18.42], [-2.03, 3.7, 18.36], [-0.29, 7.81, 19.3], [-2.1, 8.86, 30.89], [1.97, 4.52, 30.57], [0.65, 6.89, 30.28], [-1.93, 6.21, 28.99], [-3.27, 8.5, 28.65], [0.69, 4.24, 28.32], [0.66, 6.87, 26.95], [-2.02, 7.56, 26.58], [-2.05, 4.89, 26.23], [0.64, 4.25, 24.97], [-0.72, 6.65, 24.58], [-3.38, 7.34, 24.22], [-2.02, 4.97, 22.9], [0.58, 5.66, 22.6], [-0.65, 8.1, 22.21], [-3.04, 7.29, 20.9], [1.83, 4.57, 20.63], [-0.5, 5.27, 20.22], [-3.44, 13.85, 30.89], [-3.38, 4.52, 30.57], [-4.7, 6.89, 30.28], [-3.26, 11.2, 28.99], [-4.61, 13.5, 28.65], [-0.64, 9.23, 28.32], [-4.69, 6.87, 26.95], [-3.35, 12.55, 26.58], [-3.39, 9.89, 26.23], [-0.68, 9.35, 24.92], [-2.08, 11.61, 24.45], [-4.77, 12.19, 24.21], [-3.43, 9.92, 22.71], [-0.69, 10.76, 22.4], [-6.17, 7.88, 21.94], [-5.12, 12.07, 20.84], [-3.26, 4.8, 20.35], [-1.95, 10.33, 20.03], [-0.77, 3.86, 30.89], [-4.72, 9.51, 30.57], [-6.03, 11.88, 30.28], [-0.59, 1.21, 28.99], [-1.94, 3.51, 28.65], [-5.99, 9.23, 28.32], [-6.03, 11.87, 26.95], [-0.68, 2.56, 26.58], [3.29, 4.89, 26.23], [-6.03, 9.21, 24.88], [0.6, 1.52, 24.58], [1.9, 7.3, 24.23], [3.17, 4.84, 22.89], [-6.24, 10.45, 22.45], [0.45, 2.87, 22.31], [1.96, 7.36, 20.86], [-4.83, 9.51, 20.3], [-7.69, 10.09, 20.07]], "largest_force_eV_per_A": 0.02}, "run_times": ["structure search with the learned potential PET-MAD and D3 (126 atoms): 370 s on 16 vCPUs (AMD EPYC).", "r²SCAN+rVV10 relaxation of a slab in our DFT code, 5 runs (54 to 126 atoms): 163 to 956 s each on 16 vCPUs (AMD EPYC, Intel Xeon).", "r²SCAN+rVV10 single point of a slab in our DFT code, 2 runs (126 atoms): 193 to 248 s each on 60 vCPUs (AMD EPYC).", "r²SCAN+rVV10 single point of a slab in our DFT code, 3 runs (54 to 72 atoms): 82 to 273 s each on 16 vCPUs (AMD EPYC, Intel Xeon)."]}